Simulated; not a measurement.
{"formula": "Hf5Mn4In", "space_group": "P4/mmm", "property": "electric field gradients and quadrupole couplings", "method": {"name": "r²SCAN", "program": "dft", "known_error": "In our tests on 74 crystals, none a known magnet or with a U, 83 quadrupole couplings lay typically 10% from the measured ones, but small ones can be far off, and in four salts with nearly degenerate d orbitals Fe's Mössbauer splittings were mostly 1.6 to 3 times too large."}, "notes": ["The gradients are for atoms at rest. Vzz is the tensor's principal value of largest size. A coupling is the size of eQVzz/h, for the isotope's tabulated quadrupole moment Q (Stone, IAEA, INDC(NDS)-0833, 2021). A site's number counts its element's sites in the structure's order.", "Spin–orbit coupling is left out, which can move the gradients at and beside Hf and In. In our tests it moved some heavy elements' by next to nothing, and Bi's in Bi₂Se₃ by over half.", "The gradients are those of the magnetic state, whose order, uneven filling of the orbitals or slight distortion can give a site a gradient or an asymmetry that the structure's symmetry forbids. Where it makes a site's atoms differ, the largest is given. An NQR line leaves out the hyperfine field of that order, which would split it.", "The remaining notes are on the crystal's structure and ground state.", "r²SCAN can give a metal moments that are too large, or that the real one lacks, and can choose the wrong order.", "r²SCAN's large moments on Mn made several metals' volumes over 5% too large in our tests."], "caution": "Some of these results are doubtful; see the notes after them.", "structure": {"cell": {"a": 3.197, "c": 17.42}, "sites": [["Hf", "1a", 0, 0, 0], ["Hf", "2g", 0, 0, 0.2053], ["Hf", "2g", 0, 0, 0.379], ["Mn", "2h", 0.5, 0.5, 0.1045], ["Mn", "2h", 0.5, 0.5, 0.2965], ["In", "1d", 0.5, 0.5, 0.5]], "relaxed_in": "r²SCAN", "starting_structure": "a calculated one from the Alexandria database"}, "values": {"sites": {"Hf1": {"Vzz_1e21_V_per_m2": -4.45, "asymmetry": 0.0, "isotope": "177Hf", "quadrupole_coupling_size_MHz": 363, "highest_NQR_line_MHz": 77.7}, "Hf2": {"Vzz_1e21_V_per_m2": -0.66, "asymmetry": 0.0, "isotope": "177Hf", "quadrupole_coupling_size_MHz": 53.7, "highest_NQR_line_MHz": 11.5}, "Hf3": {"Vzz_1e21_V_per_m2": 13.5, "asymmetry": 0.0, "isotope": "177Hf", "quadrupole_coupling_size_MHz": 1096, "highest_NQR_line_MHz": 235}, "Mn1": {"Vzz_1e21_V_per_m2": -0.95, "asymmetry": 0.0, "isotope": "55Mn", "quadrupole_coupling_size_MHz": 7.62, "highest_NQR_line_MHz": 2.29}, "Mn2": {"Vzz_1e21_V_per_m2": 2.34, "asymmetry": 0.0, "isotope": "55Mn", "quadrupole_coupling_size_MHz": 18.7, "highest_NQR_line_MHz": 5.6}, "In": {"Vzz_1e21_V_per_m2": -1.38, "asymmetry": 0.0, "Vzz_axis": "along c", "isotope": "115In", "quadrupole_coupling_size_MHz": 25.8, "highest_NQR_line_MHz": 4.29}}}, "ground_state": {"method": "r²SCAN", "program": "dft", "energy_above_hull_meV_per_atom": 125, "magnetic_order": "antiferromagnetic", "kind_of_order_is_decided_in_this_method": false}, "notes_on_the_results": {"notes": ["At In, a coarser mesh of k-points changes the gradient by 5%.", "By Löwdin's projections, In's p orbital along the axis of Vzz holds 0.91 electrons, and the two across it 0.80 each on average. These counts move charge from anions to cations, so they compare only between sites with like neighbours, and to about 0.03 electron. In our tests an imbalance of under 0.2 electron followed the gradient poorly.", "At Hf1, Hf2, Hf3, Mn1 and Mn2, a coarser mesh of k-points may change the gradient by up to a quarter, or by 0.04 × 10²¹ V/m² where it is small.", "The remaining notes are on the crystal's structure and ground state.", "The magnetic order is undecided, since the lowest states are too close to rank with confidence."]}, "run_times": {"this_property": ["r²SCAN single point with electric field gradients, 2 runs (20 atoms, spin-polarised): 91 s (242 k-points) and 94 s (578 k-points) on 16 vCPUs.", "r²SCAN single point (20 atoms, 256 k-points, spin-polarised): 1.7 min on 16 vCPUs (Intel Xeon).", "Together these used 77 vCPU-minutes."]}}